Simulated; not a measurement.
{"formula": "C8H12O3", "space_group": "P-1", "property": "spin–orbit splittings at the band edges", "method": {"name": "r²SCAN with spin–orbit coupling", "program": "dft", "known_error": "In our tests on 11 semiconductors with no atom heavier than tellurium, r²SCAN's split-off energies were typically 5% under the measured ones (in Carrier and Wei, arXiv:cond-mat/0403409), while its gaps are usually too narrow, and its spin splittings have had only one test against measurement (Sakano et al., arXiv:1205.3005)."}, "notes": ["The bands, and so the gap, were made self-consistent with spin–orbit coupling, with no atom moved.", "The crystal has an inversion, which with time reversal keeps every level twofold, so no band's spins are split.", "Coordinates of k are in the reciprocal axes of the conventional cell.", "The remaining notes are on the crystal's structure and ground state.", "In a crystal of molecules, the gap in r²SCAN+rVV10 was typically 35 to 45% narrower than by G₀W₀ in our tests."], "structure": {"cell": {"a": 5.782, "b": 7.076, "c": 10.348, "alpha": 90.57, "beta": 101.86, "gamma": 112.35}, "sites": [["C", "2i", 0.0387, 0.2511, 0.2738], ["C", "2i", 0.1196, 0.7404, 0.3646], ["C", "2i", 0.2237, 0.6658, 0.1561], ["C", "2i", 0.2435, 0.4446, 0.3488], ["C", "2i", 0.2869, 0.6573, 0.3054], ["C", "2i", 0.3157, 0.2993, 0.2751], ["C", "2i", 0.3171, 0.8689, 0.0999], ["C", "2i", 0.4241, 0.7123, 0.0756], ["H", "2i", 0.0558, 0.8674, 0.6674], ["H", "2i", 0.0319, 0.5602, 0.1082], ["H", "2i", 0.0837, 0.7364, 0.8172], ["H", "2i", 0.2338, 0.296, 0.6544], ["H", "2i", 0.1875, 0.899, 0.0192], ["H", "2i", 0.2841, 0.4461, 0.4561], ["H", "2i", 0.38, 0.3471, 0.1852], ["H", "2i", 0.3671, 0.6307, 0.9777], ["H", "2i", 0.4106, 0.2125, 0.3335], ["H", "2i", 0.38, 0.2557, 0.8731], ["H", "2i", 0.4444, 1.0011, 0.1685], ["H", "2i", 0.4364, 0.1101, 0.5724], ["O", "2i", 0.1261, 0.3608, 0.6869], ["O", "2i", 0.2076, 0.8845, 0.4502], ["O", "2i", 0.4511, 0.2116, 0.6415]], "relaxed_in": "r²SCAN+rVV10", "starting_structure": "a measured one from the Crystallography Open Database"}, "values": {"r²SCAN_gap_without_the_coupling_eV": 5.47, "r²SCAN_gap_with_the_coupling_eV": 5.47, "valence_top_at": "near k = (−0.47, 0.24, 0.51)", "conduction_bottom_at": "zone-boundary point k = (0.5, 0, −0.5)", "valence_spin_splitting_meV": 0, "valence_spin_splitting_coefficient_α_eV_Å": 0, "conduction_spin_splitting_meV": 0, "conduction_spin_splitting_coefficient_α_eV_Å": 0}, "ground_state": {"method": "r²SCAN+rVV10", "program": "dft", "energy_above_hull_meV_per_atom": 207, "magnetic_order": "none"}, "notes_on_the_results": {"notes": ["Without the coupling, neither edge is a threefold level that lies clear of the other bands, so no split-off energy is given.", "The remaining notes are on the crystal's structure and ground state.", "Its volume ends 6% smaller than in the measured structure from which it began. The calculation leaves out thermal and zero-point expansion."]}, "run_times": {"this_property": ["r²SCAN single point, 2 runs (46 atoms): 4 s (32 k-points) and 17 s (120 k-points) on 16 vCPUs.", "r²SCAN single point with band energies, 3 runs (46 atoms, 32 k-points): from 7 s (bands at 15 k-points) to 15 s (bands at 39 k-points) on 16 vCPUs, summing to 34 s.", "r²SCAN+SOC single point with band energies (46 atoms, 32 k-points, with a search for the band edges over many further k-points): 21 s on 16 vCPUs (AMD EPYC).", "Together these used 20 vCPU-minutes."]}}